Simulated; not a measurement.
{"formula": "Ca3Mg2Au3", "space_group": "P6_3/mcm", "property": "Bader charges", "method": {"name": "r²SCAN, with Bader's analysis of the density", "program": "our DFT code", "known_error": "In our tests on over 100 crystals, our DFT code's and VASP's mean charges of an element differed by 0.01 e in the median, and by about 0.3 e at most, in perchlorates, where our DFT code's match a calculation with all the electrons."}, "notes": ["A Bader charge is not an oxidation state: in a salt it's usually smaller, and in an alloy it also counts how the atoms share the space.", "Our own script averages the atoms' charges, and gives any maximum of the density on a bond between two like atoms of a non-metal or metalloid to those atoms.", "Electrons between the atoms, as in an electride, count as an atom's unless the density has a maximum there.", "The values leave out spin–orbit coupling."], "values": {"mean_charges_e": {"Ca": 1.33, "Mg": 1.43, "Au": -2.27}, "mean_basin_volumes_Å3": {"Ca": 15.6, "Mg": 8.0, "Au": 42.8}, "electrons_outside_the_atoms_per_formula_unit": 0.02}, "structure": {"cell": {"a": 8.6, "c": 5.975}, "sites": [["Ca", "6g", 0.2701, 0, 0.25], ["Mg", "4d", "1/3", "2/3", 0], ["Au", "6g", 0.6058, 0, 0.25]], "relaxed_in": "r²SCAN", "starting_structure": "a calculated one from the Alexandria database"}, "ground_state": {"method": "r²SCAN", "program": "our DFT code", "energy_above_hull_meV_per_atom": 43, "magnetic_order": "none"}, "notes_on_the_results": {"notes": ["The density has maxima away from the nuclei, whose 0.02 electrons per formula unit belong to no atom."]}, "run_times": {"this_property": ["Our DFT code, r²SCAN single point with Bader charges (16 atoms, 324 k-points): 35 s on 4 vCPUs (Intel Xeon)."]}}